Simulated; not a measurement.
{"formula": "Cs2V5O13", "space_group": "I4mm", "property": "band gap", "method": {"name": "HSE06, without phonons or spin–orbit coupling", "program": "dft", "known_error": "In our tests on seven magnetic oxides of Ti or V, HSE06's gap was 0.9 to 2.2 eV wider than the measured one."}, "notes": ["Whether the gap is direct is judged in the zone of the magnetic cell, which is twice as large as the crystal's primitive cell and folds its bands.", "Excitations within a partly filled d shell can absorb light far below this gap.", "The remaining notes are on the crystal's structure and ground state.", "r²SCAN+U can choose the wrong magnetic order, or give one to a crystal that really has none.", "A U can give moments to a compound with one d electron that really has none, as it does the metal SrVO₃, and VO₂, whose ions really pair."], "structure": {"cell": {"a": 7.812, "c": 11.732}, "sites": [["Cs", "4b", 0, 0.5, 0], ["V", "2a", 0, 0, 0.1046], ["V", "8c", 0.2228, 0.2228, 0.7512], ["O", "2a", 0, 0, 0.9687], ["O", "8c", 0.17, 0.17, 0.1477], ["O", "8c", 0.2147, 0.2147, 0.3745], ["O", "8d", 0.2666, 0, 0.7333]], "relaxed_in": "r²SCAN+U (U = 1 eV on V)", "starting_structure": "a calculated one from the Materials Project"}, "values": {"band_gap_eV": 2.59, "gap_type": "indirect, but nearly direct", "least_direct_gap_eV": 2.62, "sizes_of_the_largest_moments_within_atomic_spheres_μB": {"V": 0.64}}, "ground_state": {"method": "r²SCAN+U", "program": "dft", "energy_above_hull_meV_per_atom": 0, "band_gap_eV": 1.46, "magnetic_order": "antiferromagnetic"}, "run_times": {"this_property": ["HSE06 single point with band energies (40 atoms, 16 k-points, bands at 4 k-points, spin-polarised): 1.7 min on 32 vCPUs (AMD EPYC)."]}}